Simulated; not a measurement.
{"formula": "La12Cu5Sn", "space_group": "Immm", "property": "relaxed structure and formation energy", "method": {"name": "r²SCAN", "program": "dft", "known_error": "On alloys and other crystals with few anions or none in our tests, it missed measured formation enthalpies by 0.05 eV per atom and volumes by 1.5% on average. Its competing phases and elements may have used any of our builds. Put on one zero, their energies agreed within 0.13 meV per atom in nine of ten, but about one magnetic run in fifty ended in another state."}, "notes": ["A learned potential took the relaxation's first steps, and DFT finished it. No distortion of lower symmetry was looked for, except any that an order of spins or orbitals brings, so the crystal may be unstable against one.", "The values with spin–orbit coupling rest on a further run, with no atom moved. All the others leave it out.", "The hull is built from a list of measured and predicted phases of these elements, in the same method. Most of those were relaxed by a learned potential and then loosely by DFT, which in a few left the potential's cell as it was.", "In our tests the cohesive energies of 22 transition metals missed by 0.4 eV per atom on average, and a compound carries its elements' errors in proportion.", "The states at the Fermi level are averaged over about 0.1 eV.", "A label such as La1 counts that element's sites, in the structure's order.", "The formation energy is relative to double hcp La, fcc Cu and grey Sn.", "Our list of phases has no other structure of this formula, so none was compared.", "r²SCAN puts grey tin, the reference for Sn, about 0.1 eV per atom too far below white tin, the metal (against the real difference in Mehl et al., arXiv:2010.07168). So a metal's formation energy can be about 0.1 eV too high for each Sn atom, as our fit to measured intermetallics also finds, with a wide scatter. That changes its energy above the hull only where elemental Sn is a competing phase."], "structure": {"cell": {"a": 9.371, "b": 10.199, "c": 11.252}, "sites": [["La", "8l", 0, 0.1884, 0.214], ["La", "8m", 0.3044, 0, 0.3233], ["La", "8n", 0.2917, 0.1821, 0], ["Cu", "2a", 0, 0, 0], ["Cu", "4g", 0, 0.3623, 0], ["Cu", "4j", 0.5, 0, 0.1153], ["Sn", "2c", 0.5, 0.5, 0]], "relaxed_in": "r²SCAN", "before_relaxation": {"source": "a calculated one from the Alexandria database", "space_group": "Immm", "cell": {"a": 9.452, "b": 10.021, "c": 11.278}, "sites": [["La", "8l", 0, 0.1857, 0.2202], ["La", "8m", 0.3023, 0, 0.3214], ["La", "8n", 0.2919, 0.1879, 0], ["Cu", "2a", 0, 0, 0], ["Cu", "4g", 0, 0.3616, 0], ["Cu", "4j", 0.5, 0, 0.1158], ["Sn", "2c", 0.5, 0.5, 0]]}}, "values": {"formation_energy_eV_per_atom": -0.186, "energy_above_hull_meV_per_atom": 33, "cohesive_energy_eV_per_atom": 4.07, "band_gap_eV": 0.0, "states_at_fermi_level_per_eV_per_atom": 0.96, "unenhanced_sommerfeld_coefficient_mJ_per_K2_per_mol_of_atoms": 2.27, "density_g_per_cm3": 6.5, "volume_Å3_per_atom": 29.87, "magnetic_order": "none", "formation_energy_with_spin_orbit_eV_per_atom": -0.187, "band_gap_with_spin_orbit_eV": 0.0, "states_at_fermi_level_with_spin_orbit_per_eV_per_atom": 0.97, "dimensions_of_bonding": 3, "is_polar": false, "nearest_neighbours_Å": {"Cu–Cu": 2.6, "La–Cu": 2.97, "La–Sn": 3.48}, "neighbours": {"La1": "3 Cu (1 at 2.99, 1 at 3.08 and 1 at 3.71 Å, the nearest two 75° apart), 9 La at 3.64 to 3.99 Å and 1 Sn at 3.75 Å", "La2": "3 Cu (1 at 2.97 and 2 at 3.05 Å), 1 Sn at 3.48 Å and 10 La at 3.65 to 4.09 Å", "La3": "4 Cu (2 at 2.99, 1 at 3.29 and 1 at 3.31 Å), 10 La at 3.64 to 4.09 Å and 1 Sn at 3.78 Å", "Cu1": "8 La (4 at 3.08 and 4 at 3.31 Å)", "Cu2": "1 Cu at 2.81 Å and 8 La (2 at 2.99, 4 at 3.05 and 2 at 3.29 Å)", "Cu3": "1 Cu at 2.60 Å and 8 La (2 at 2.97, 4 at 2.99 and 2 at 3.71 Å)", "Sn": "12 La (4 at 3.48, 4 at 3.75 and 4 at 3.78 Å) [icosahedron]"}, "lowest_mixture_of_other_formulas": [{"formula": "La2Cu", "space_group": "Pnma", "share_of_atoms": 0.833, "formation_energy_eV_per_atom": -0.115, "structure_is_by_analogy": true}, {"formula": "La5Sn3", "space_group": "P6_3/mcm", "share_of_atoms": 0.111, "formation_energy_eV_per_atom": -0.832, "structure_is_from": "the Materials Project"}, {"formula": "La3Sn", "space_group": "Pm-3m", "share_of_atoms": 0.056, "formation_energy_eV_per_atom": -0.556, "structure_is_from": "the Materials Project"}], "energy_above_that_mixture_meV_per_atom": 33}, "notes_on_the_results": {"notes": ["No lower state came from starting with parallel or opposed spins. The first, coarse run had moments, which died in the relaxation."]}, "run_times": {"relaxation_and_ground_state": ["The learned potential PET-MAD, first guess at the structure, which DFT may not use (18 atoms): 16 s on 4 vCPUs (AMD EPYC).", "r²SCAN single point, 6 runs (18 atoms): from 21 s to 48 s (both of those: 72 k-points, spin-polarised, light settings) on 16 vCPUs, summing to 3.5 min.", "r²SCAN single point, 10 runs (light settings): from 31 s (18 atoms, 72 k-points) to 5.7 min (36 atoms, 36 k-points, spin-polarised) on 4 vCPUs (Intel Xeon), summing to 28 min.", "r²SCAN single point (18 atoms, 72 k-points, spin-polarised, light settings): 4 s on one H100 GPU.", "r²SCAN relaxation (18 atoms, 72 k-points, spin-polarised, 8 steps): 2.0 min on 16 vCPUs (Intel Xeon).", "r²SCAN single point with band energies (18 atoms, 96 k-points, bands at 90 k-points): 5 s on one H100 GPU.", "r²SCAN single point with density of states (18 atoms, 45 k-points, 360-point k-mesh for the density of states): 48 s on 4 vCPUs (AMD EPYC 9R45).", "r²SCAN+SOC single point with density of states (18 atoms, 45 k-points, 360-point k-mesh for the density of states): 7 s on one H100 GPU.", "Together these used 3.4 vCPU-hours and 16 s of an H100."]}}